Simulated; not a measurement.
{"material": "amorphous Ga₁₇Sb₁₅Te₆₂Se₆", "nominal_atomic_percent": {"Ga": 17.0, "Sb": 15.0, "Se": 6.0, "Te": 62.0}, "how_its_cells_were_made": "A learned potential (a NEP) cooled 6 melts of about 100 atoms (starting temperature 1200 K) at 0.7 K/ps, under 0.3 GPa, and another, PET-MAD, annealed them. VASP, in r²SCAN+rVV10 without spin, then relaxed each glass's atoms and volume at 0 K. The melts were cooled under a load, which was chosen to bring six trial glasses near their measured densities. So fast a quench leaves more disorder than a real glass has, and the composition may really crystallise or unmix.", "cell": "Number 6 of 6. One cell's values scatter about the glass's.", "atoms_in_the_cell": {"Ga": 17, "Sb": 15, "Se": 6, "Te": 62}, "structure": {"method": "A learned potential's quench, last relaxed in r²SCAN+rVV10 by our DFT code.", "cubic_cell_side_angstrom": 15.072, "positions_angstrom": {"Ga": [[2.91, 9.65, 3.94], [8.22, 1.07, 3.84], [10.52, 0.11, 8.91], [13.07, 6.72, 12.53], [7.3, 1.42, 10.05], [4.54, 13.52, 6.9], [0.2, 10.0, 11.87], [8.55, 3.42, 12.57], [14.11, 9.12, 0.36], [7.01, 11.42, 14.48], [12.74, 13.98, 10.9], [8.57, 12.53, 2.7], [9.66, 4.26, 5.62], [13.96, 6.06, 1.42], [1.11, 12.22, 6.04], [4.48, 6.21, 3.77], [14.39, 3.52, 6.89]], "Sb": [[4.82, 3.55, 13.04], [13.16, 2.02, 1.59], [13.98, 13.23, 14.43], [1.69, 1.99, 14.87], [4.2, 11.99, 11.62], [8.64, 9.67, 11.71], [7.14, 10.2, 8.09], [0.93, 5.21, 9.99], [5.57, 3.13, 1.37], [6.83, 9.23, 2.35], [9.7, 14.55, 12.74], [8.05, 4.76, 1.51], [7.42, 5.99, 10.03], [11.02, 9.01, 7.81], [11.64, 8.49, 3.09]], "Se": [[0.93, 2.89, 8.65], [8.93, 10.28, 3.5], [8.71, 12.8, 0.35], [8.27, 14.5, 9.12], [11.31, 0.94, 11.13], [14.72, 6.99, 14.35]], "Te": [[10.66, 6.59, 13.6], [7.74, 8.93, 14.37], [12.97, 1.72, 5.61], [9.97, 14.22, 4.07], [2.09, 8.64, 6.32], [3.95, 13.92, 9.49], [7.13, 5.63, 12.88], [5.85, 12.92, 3.47], [3.22, 11.26, 7.59], [2.79, 1.48, 12.35], [3.51, 7.86, 13.29], [4.58, 4.4, 10.31], [12.77, 12.34, 1.84], [0.97, 4.8, 5.28], [14.12, 1.97, 14.0], [2.12, 8.37, 10.97], [4.01, 13.85, 13.86], [7.19, 6.61, 3.58], [4.44, 7.0, 6.37], [0.87, 12.04, 10.37], [10.58, 3.4, 14.18], [5.41, 10.26, 4.66], [1.69, 14.39, 0.85], [11.35, 6.09, 1.36], [0.03, 3.96, 2.37], [9.0, 3.47, 9.95], [9.72, 3.16, 3.17], [6.86, 1.57, 6.04], [0.68, 10.86, 14.36], [4.63, 11.64, 0.49], [6.18, 8.85, 10.47], [10.0, 7.21, 10.62], [7.02, 12.35, 11.99], [10.79, 2.29, 7.18], [12.14, 10.59, 5.53], [3.12, 0.3, 5.79], [12.43, 13.52, 8.37], [11.8, 12.3, 12.74], [2.75, 5.31, 13.99], [4.88, 1.9, 9.17], [6.67, 0.57, 1.74], [13.47, 4.42, 11.25], [14.52, 8.24, 2.89], [0.71, 14.6, 6.89], [3.16, 7.77, 2.17], [12.5, 5.0, 8.31], [12.89, 9.09, 11.49], [1.61, 11.81, 3.53], [9.61, 11.24, 8.94], [11.53, 6.1, 5.7], [14.49, 10.42, 7.0], [0.13, 14.38, 11.64], [7.17, 4.39, 6.3], [8.57, 8.09, 6.83], [14.68, 15.03, 2.79], [14.48, 6.97, 8.36], [4.03, 3.67, 3.62], [7.17, 1.2, 12.72], [11.63, 10.04, 0.62], [10.44, 0.72, 0.06], [2.82, 4.78, 7.45], [7.0, 13.48, 6.05]]}}, "density": {"method": "The volume that VASP's r²SCAN+rVV10 gave after the learned potential's quench.", "known_error": "It was about 4% under the measured density in 32 chalcogenide glasses and films.", "g_per_cm3": 5.53}, "thermal_conductivity": {"method": "Calculated by the harmonic theory of Allen and Feldman, in r²SCAN+rVV10 without spin, by our plane-wave PAW DFT code. That relaxed the cell's atoms again at its volume, to 0.003 eV/Å, and found its force constants by perturbation theory, at 420 eV and Γ. They were interpolated to 4×4×4 wavevectors, with the long-ranged forces of the Born charges. A mode's diffusivity sums its couplings to the others by the heat flux, and we gave that sum's delta function a Gaussian's standard deviation of 0.3 meV, which is four spacings of the lower half of the modes. The modes have Bose–Einstein statistics, and the structure is frozen at every temperature. Anharmonicity, the long free paths of sound waves, any electrons' heat and a film's interfaces are left out.", "known_error": "It usually reads low, and it failed its check on changes. For about 35 chalcogenide glasses and films at room temperature, it gave a median of about 0.75 of the measured value, and 0.6 to 1.15 for eight in ten. Most bulk selenides read about 0.7, as did Ge₂Sb₂Te₅, the best-measured film, while one laboratory's films and two Te-rich glasses mostly read high. It followed the changes among bulk Ge–Ga–Se glasses, but among like tellurides it did worse than assuming none. Other temperatures are unchecked, and many such glasses soften or crystallise below 600 K.", "cautions": ["Some of these results are doubtful; see the notes after them."], "at_300_k_w_per_m_k": 0.136, "along_x_y_and_z_at_300_k_w_per_m_k": [0.122, 0.147, 0.14], "by_temperature_w_per_m_k": {"100 K": 0.128, "150 K": 0.133, "200 K": 0.135, "250 K": 0.136, "300 K": 0.136, "400 K": 0.137, "500 K": 0.137, "600 K": 0.137}, "notes_on_the_results": {"cautions": ["In this cell, some interpolated modes away from Γ are imaginary, and are left out."]}}, "dielectric_response": {"method": "Perturbation theory in r²SCAN+rVV10 by our DFT code, on one shifted k-point, with the ions' part from the harmonic modes at Γ. One soft mode can dominate that part in a cell.", "known_error": "These weren't checked against measurements, and defect levels in a quenched cell's gap can inflate them. In 99 chalcogenide cells the electronic constant was a median 6% above that of a method in VASP, and the static one 9%. In this cell, the program warned that the k-points may be too few for this response.", "electronic_dielectric_constant": 14.5, "static_dielectric_constant": 34.7, "mean_born_charges_e": {"Ga": 2.35, "Sb": 3.06, "Se": -2.43, "Te": -1.15}}, "run_times": ["r²SCAN+rVV10 relaxation, perturbation theory with a field and Allen–Feldman sums in our DFT code (100 atoms): 5,066 s on 16 vCPUs (AMD EPYC)."]}